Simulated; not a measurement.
{"step": "ScCp2Cl* + SiI3* → ScCp2* + SiClI3*", "abbreviations": {"Cp": "cyclopentadienyl, C5H5"}, "face": "ScSi(010)", "about": "Part of a network of reactions for the thermal atomic layer deposition of ScSi on itself. The slab was cut from the crystal at rev-vdW-DF2's lattice (a = 3.975, b = 9.870, c = 3.658 Å), and is 7.6 Å thick, with its lowest 50% of atoms held and Sc and Si outermost. In rev-vdW-DF2 it had the lowest surface energy of 26 endings of 9 low-index faces that aren't polar, each in its smallest cell, at chemical potentials midway between those of the film's equilibria with its two neighbouring solids. In rev-vdW-DF2's tests of this slab with Cl, CO and an adatom, a finer k-mesh than the energies' moved an energy of adsorption by up to 0.01 eV (0.6%), a wider cell (where the site was the same) by 0.007 eV (0.3%), and more held layers by 0.02 eV (1.1%), where the percentages are of those energies' mean size. Its low work function can bring the program's warning of density in the vacuum, but 7.5 Å more vacuum moved the energies of HN(CH₃)₂, CH₃ and Br by at most 0.001 eV (0.1% of their binding).", "method": "Plane-wave PAW DFT in our DFT code. rev-vdW-DF2 made the structures and vibrations, from starts that learned potentials proposed, and r²SCAN+rVV10, optB88-vdW and RPBE are single points on those structures. optB88-vdW is close kin to rev-vdW-DF2, so their agreement shows little, and RPBE has no dispersion, so it binds large fragments too weakly. A star marks what is adsorbed. Each fragment is alone in its cell on a clean face, where a film that grows is crowded and rough. Energies are electronic, with no zero-point energy unless they say so. The slab is Sc44Si44, with its lowest 44 atoms held, in a cell of 1.60 nm² by 27.5 Å, with a dipole correction. Its k-mesh is 2×2 shifted for structures and 2×2 shifted for energies, which are extrapolated from a Gaussian smearing of 0.2 eV. Each energy had a search for lower electronic states. rev-vdW-DF2's also tested for a magnet, and the other methods have spin only where it found one. Reactants and products are each at their lowest found, and apart, from runs that aren't among those timed here. For a metal complex that any cycle doses, a whole silane, H2, O2, O3 and N2O, that is only among the forms in which it lands from the gas.", "search": "The learned potential PET-MAD began 36 scans and 80 guesses with the bonds half made, and refined the lowest.", "known_errors": ["Against 9 binding energies of H, O and small molecules on Ru, Rh and Ir, derived from measurements, the mean absolute error was 0.33 eV (29% of the mean size) in rev-vdW-DF2, 0.49 (43%) in r²SCAN+rVV10, 0.33 (29%) in optB88-vdW and 0.29 (25%) in RPBE. In rev-vdW-DF2, all of them were too strong. RPBE's error is mostly that of NH₃ and two alkanes, which it binds too weakly or not at all. In rev-vdW-DF2, 7 differences between them of over 0.2 eV (0.61 on average) were 25% off, and 100% had the right sign. So rev-vdW-DF2 missed our pass mark (0.2 eV and 25%, with differences under 50% off and 85% right in sign). Trends between faces are barely tested. No measured case had a halogen, a precursor or a large ligand, or was on Mo or a compound.", "In all 26 whole reactions that were checked against tabulated enthalpies (of metal halides, carbonyls and RuO₄), all four methods put the way from the gaseous precursor to the film too far uphill, by a mean 1.6 to 1.9 eV a molecule (47% to 57% of the mean size). Their spread doesn't show this error, and how it's shared among the steps is unknown.", "A random 162 steps were searched again on PET-MAD alone, about three times as hard and from another seed. In rev-vdW-DF2 its top was over 0.1 eV lower (about 14% of a typical barrier) in 24, and that much higher in 11. Only 10 of the lower ones were converged saddles that lead to the products, and those were at most 0.5 eV lower.", "As a test of the program alone, VASP made r²SCAN+rVV10 single points on the same structures for 1099 steps of smaller fragments without spin. Its barriers differed from our DFT code's by a mean 0.004 eV (0.6% of their mean size), and by at most 0.03."], "outcome": "Its barrier is unknown, which doesn't show that the step is slow. The search with the potential found no path from these reactants to these products.", "notes": ["SiClI3* has no energy, as it relaxed to SiClI2* + I*.", "Whatever has over nine atoms other than H is in a wider cell than the rest. Each energy is taken against its own cell's clean slab."], "run_times": ["a search for a fragment's poses with the learned potential PET-MAD (110 atoms): 1,942 s on 16 vCPUs (Intel Xeon).", "a search for a step's saddles with the learned potential PET-MAD (114 atoms): 4,172 s on 16 vCPUs (Intel Xeon)."]}